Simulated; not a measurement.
{"reaction": "Ta(OMe)5 + HF → TaF(OMe)4 + MeOH", "what": "Exchange of OMe in pentamethoxotantalum with HF, in the gas", "ligands": {"OMe": "methoxo"}, "about": "Each species is calculated as one uncharged molecule in vacuum, in its lowest form found, whatever its form in a real solid, liquid or vapour. Molecules are chosen to fill series, and some have never been made.", "series": ["Exchange of X in TaX5 with HF, in the gas", "Exchange of OMe in Ta(OMe)5 with a co-reactant, in the gas"], "method": {"program": "The DFT code, in Gaussian basis sets, with all electrons and scalar relativity (X2C).", "structures": "Shapes, conformers and spins were searched with the learned potential OrbMol-v2. The lowest few of each spin were then relaxed in PBE0-D3(BJ), which also gave the harmonic vibrations. That used x2c-TZVPPall on C and H, and the energies' basis on other atoms.", "energies": "Single points on those structures, each with a search for lower electronic states, in x2c-TZVPPall (quadruple zeta from K on) with added diffuse functions, and with no counterpoise correction. Open shells are unrestricted, and so is a singlet where that lowers it. Each species has the spin that is lowest in ωB97M-V, which is the main method. ωB97M(2) is a double hybrid.", "CCSD(T)": "On restricted Hartree–Fock orbitals, in x2c-TZVPPall, plus MP2's change on going to x2c-QZVPPall with added diffuse functions. Hf to Hg instead have cc-pwCVTZ-PP and cc-pwCVQZ-PP, with core potentials. The valence is correlated, with any shells just under it, and the rest is frozen. It isn't extrapolated to a complete basis.", "thermal_terms": "An ideal gas at 1 bar, of rigid rotors with PBE0-D3(BJ)'s unscaled harmonic vibrations. The entropy of modes under about 100 cm⁻¹ is damped by Grimme's formula. Only one conformer counts, so entropies and free energies of floppy molecules are rough. All the methods share these terms, and the spin–orbit shift.", "charges_and_bond_orders": "Intrinsic charges and spin populations come from the DFT code's own form of intrinsic atomic orbitals, and bond orders are Wiberg–Mayer indices in similar orbitals.", "spin_orbit_coupling": "Its shift is that of self-consistent two-component PBE0, in a triple-zeta basis with spin–orbit core potentials on heavy atoms. A light degenerate radical has its first-order lowering instead, and a free F, Cl or Br atom has its hydride's shift plus that lowering (an atom's from the DFT code's built-in PBE atom)."}, "check_against_measurements": "This reaction counts as unchecked, as the check had too few cases like it. On 30 measured exchange enthalpies (nearly all the mean, per ligand, of replacing all of a centre's halides, methyls or hydrides with HF or water), ωB97M-V is off by a mean of 5 kJ/mol (11%), and passes the marks that were set beforehand.", "check_of_the_search": "Of 139 random reactions that were searched again, with 2.5 times the effort and other random starts, 0 of 263 species and 2 of 32 saddles came out over 4 kJ/mol lower. The largest fall in a barrier was 41 kJ/mol (13%). The reaction enthalpies moved by a mean of 0.1 kJ/mol (0.04%). That leaves out 1 whose repeat hadn't ended.", "products_less_reactants": {"enthalpy_at_298_K_kJ_per_mol": {"ωB97M-V": -46.4, "PBE0-D3(BJ)": -43.3, "r²SCAN-D4": -47.7, "ωB97M(2)": -42.2, "CCSD(T)": -39.7}, "agreement": "The 5 values agree on its sign. They span 8 kJ/mol, or 17% of ωB97M-V's.", "its_parts_kJ_per_mol": {"ωB97M-V electronic energy": -50.3, "spin–orbit shift": 0.1, "PBE0-D3(BJ) zero-point energy": 7.0, "heating to 298 K": -3.3}, "PBE0-D3(BJ)_entropy_at_298_K_J_per_mol_K": 24, "ωB97M-V_Gibbs_energy_at_1_bar_kJ_per_mol": {"298 K": -54, "500 K": -59, "700 K": -64}, "D3(BJ)_dispersion's_part_of_PBE0's_value_kJ_per_mol": 8.2}, "barrier": {"path": "One step, in the reactant's spin, in which one molecule of the co-reactant binds to the centre, and passes a hydrogen to the leaving ligand's donor atom. No other mechanism was searched, and one may be faster. Any complex of the two reactants isn't calculated here. Where a Lewis acid meets a base such as NH3 or H2O, the barrier from their complex can be higher by 100 kJ/mol or more.", "search": "It's the lowest found in 128 tries with the learned potential OrbMol-v2, refined in PBE0-D3(BJ). Only the potential's own saddle, which lies close by, was followed downhill to both sides.", "check_against_measurements": "This kind of step is unchecked, as the check had no such case. A check on 9 measured activation energies (of β-hydride elimination from alkyls of B, Al and Ga, and of the decay of SiH4, Si2H6 and GeH4) missed its marks, as only 5 gave a saddle in PBE0. With ωB97M-V added for such saddles, 9 of the same cases give one, and ωB97M-V is off by a mean of 10 kJ/mol (6.3%), and most on Si2H6, whose saddle lies under its products. Its changes between like molecules are 83% off, and too few are clear for a verdict.", "notes": ["The saddle lies below the separate reactants, which first bind to each other."], "from_the_separate_reactants_to_the_saddle_without_tunnelling": {"enthalpy_at_298_K_kJ_per_mol": {"ωB97M-V": -35.3, "PBE0-D3(BJ)": -35.0, "r²SCAN-D4": -42.3, "ωB97M(2)": -35.3, "CCSD(T)": -32.8}, "agreement": "The 5 values agree on its sign. They span 9 kJ/mol, or 27% of ωB97M-V's.", "its_parts_kJ_per_mol": {"ωB97M-V electronic energy": -38.3, "spin–orbit shift": -0.1, "PBE0-D3(BJ) zero-point energy": 8.3, "heating to 298 K": -5.2}, "PBE0-D3(BJ)_entropy_at_298_K_J_per_mol_K": -149, "ωB97M-V_Gibbs_energy_at_1_bar_kJ_per_mol": {"298 K": 9, "500 K": 41, "700 K": 73}, "D3(BJ)_dispersion's_part_of_PBE0's_value_kJ_per_mol": -7.9}, "saddle_in_PBE0-D3(BJ)": {"imaginary_wavenumber_cm⁻¹": 54, "breaking": [{"bond": "F–H", "length_Å": 0.969, "order": 0.58}, {"bond": "Ta–O", "length_Å": 2.007, "order": 0.65}], "forming": [{"bond": "O–H", "length_Å": 1.533, "order": 0.19}, {"bond": "Ta–F", "length_Å": 2.887, "order": 0.06}], "moving_hydrogen's_intrinsic_charge_e": 0.44, "centre's_intrinsic_charge_e": 1.85, "atoms_Å": "Ta 0.000 0.000 0.000; C 2.928 0.335 1.104; O 1.823 -0.219 0.467; H 3.629 -0.457 1.379; H 2.617 0.862 2.012; H 3.439 1.046 0.448; C -1.786 -2.463 0.091; O -0.648 -1.705 0.411; H -1.573 -3.110 -0.763; H -2.629 -1.812 -0.155; H -2.049 -3.086 0.947; C 1.662 0.329 -2.545; O 0.479 0.113 -1.831; H 2.524 -0.063 -1.997; H 1.595 -0.175 -3.512; H 1.809 1.399 -2.716; C -2.251 1.744 -1.271; O -1.682 0.765 -0.460; H -3.325 1.562 -1.374; H -1.790 1.724 -2.264; H -2.106 2.740 -0.843; C -1.143 1.584 2.370; O -0.021 1.190 1.615; H -0.848 2.372 3.067; H -1.948 1.956 1.730; H -1.529 0.741 2.950; F 0.953 2.725 -0.016; H 0.615 2.319 0.797"}}, "rates": {"method": "Transition-state theory for this one path, with no tunnelling or recrossing, for a free precursor molecule in 100 Pa of the co-reactant. It's capped where the step or its reverse would outrun the collisions of hard spheres 5 Å across. Where the two bind by over about 90 kJ/mol, most of the precursor can be held as their complex, and reacts more slowly than this. It's the forward rate alone, in the high-pressure limit, so a small molecule at a reactor's pressure can be far slower, and a surface far faster. The rates aren't checked against measurements, and an error of 10 kJ/mol changes one 8-fold at 300 °C. The methods share their entropies, whose error can be tenfold too, and isn't in the spread.", "200 °C": {"log10_of_the_rate_per_s": {"ωB97M-V": 5.9, "PBE0-D3(BJ)": 5.9, "r²SCAN-D4": 6.7, "ωB97M(2)": 5.9, "CCSD(T)": 5.7}, "spread_across_methods_in_powers_of_ten": 1.0, "in_ωB97M-V": {"set_by": "the saddle", "ΔH_kJ_per_mol": -37, "log10_of_the_prefactor_of_exp(−ΔH/RT)_per_s": 1.9}}, "300 °C": {"log10_of_the_rate_per_s": {"ωB97M-V": 5.3, "PBE0-D3(BJ)": 5.2, "r²SCAN-D4": 5.9, "ωB97M(2)": 5.3, "CCSD(T)": 5.0}, "spread_across_methods_in_powers_of_ten": 0.9, "in_ωB97M-V": {"set_by": "the saddle", "ΔH_kJ_per_mol": -37, "log10_of_the_prefactor_of_exp(−ΔH/RT)_per_s": 1.9}}, "400 °C": {"log10_of_the_rate_per_s": {"ωB97M-V": 4.8, "PBE0-D3(BJ)": 4.8, "r²SCAN-D4": 5.3, "ωB97M(2)": 4.8, "CCSD(T)": 4.6}, "spread_across_methods_in_powers_of_ten": 0.7, "in_ωB97M-V": {"set_by": "the saddle", "ΔH_kJ_per_mol": -37, "log10_of_the_prefactor_of_exp(−ΔH/RT)_per_s": 1.9}}}, "species": [{"species": "Ta(OMe)5", "name": "pentamethoxotantalum", "formula": "C5H15O5Ta", "spin": "singlet", "starts_relaxed": {"by the learned potential": 40, "by DFT, until clearly higher": 1}, "in_PBE0-D3(BJ)": {"bonds_to_the_centre": [{"ligand": "OMe", "count": 3, "distances_Å": {"Ta–O": 1.904}, "bond_order": 0.92, "relaxed_force_constant_N_per_m": 350, "ligand's_intrinsic_charge_e": -0.35}, {"ligand": "OMe", "count": 1, "distances_Å": {"Ta–O": 1.887}, "bond_order": 0.95, "relaxed_force_constant_N_per_m": 383, "ligand's_intrinsic_charge_e": -0.35}, {"ligand": "OMe", "count": 1, "distances_Å": {"Ta–O": 1.918}, "bond_order": 0.88, "relaxed_force_constant_N_per_m": 325, "ligand's_intrinsic_charge_e": -0.38}], "angles_degrees": {"O–Ta–O": [86, 87, 89, 90, 92, 95, 118, 119, 123, 172]}, "centre's_charge_e": {"intrinsic": 1.85, "Bader": 3.02}, "dipole_moment_D": 0.89, "highest_filled_level_eV": -7.66, "orbital_gap_eV": 7.36, "zero_point_energy_kJ_per_mol": 549.5, "entropy_at_298_K_J_per_mol_K": 581, "strongest_harmonic_infrared_bands_[cm⁻¹,km/mol]": [[1147, 680], [1176, 449], [1187, 394], [1192, 278], [3017, 293]], "atoms_Å": "Ta 0.000 0.000 0.000; C 2.326 -1.004 1.881; O 1.570 -0.782 0.740; H 2.139 -2.003 2.288; H 2.079 -0.262 2.649; H 3.392 -0.925 1.646; C -0.458 -3.018 0.269; O -0.843 -1.714 -0.057; H -0.997 -3.358 1.159; H 0.617 -3.080 0.463; H -0.705 -3.690 -0.558; C 0.471 1.318 -2.729; O 0.843 0.638 -1.564; H 0.648 0.682 -3.600; H -0.587 1.595 -2.697; H 1.074 2.224 -2.833; C -3.064 0.411 -0.578; O -1.705 0.696 -0.536; H -3.591 0.889 0.255; H -3.226 -0.671 -0.516; H -3.500 0.779 -1.511; C -0.883 2.140 2.018; O -0.048 1.123 1.544; H -0.302 3.054 2.171; H -1.690 2.352 1.310; H -1.320 1.846 2.976"}}, {"species": "HF", "name": "hydrogen fluoride", "formula": "HF", "smiles": "F", "spin": "singlet"}, {"species": "TaF(OMe)4", "name": "fluorotetramethoxotantalum", "formula": "C4H12FO4Ta", "spin": "singlet", "starts_relaxed": {"by the learned potential": 32, "by DFT, until clearly higher": 4}, "in_PBE0-D3(BJ)": {"bonds_to_the_centre": [{"ligand": "F", "count": 1, "distances_Å": {"Ta–F": 1.923}, "bond_order": 0.67, "relaxed_force_constant_N_per_m": 335, "ligand's_intrinsic_charge_e": -0.54}, {"ligand": "OMe", "count": 3, "distances_Å": {"Ta–O": 1.886}, "bond_order": 0.95, "relaxed_force_constant_N_per_m": 383, "ligand's_intrinsic_charge_e": -0.35}, {"ligand": "OMe", "count": 1, "distances_Å": {"Ta–O": 1.902}, "bond_order": 0.92, "relaxed_force_constant_N_per_m": 350, "ligand's_intrinsic_charge_e": -0.37}], "angles_degrees": {"F–Ta–O": [85, 88, 91, 172], "O–Ta–O": [87, 94, 95, 116, 119, 125]}, "centre's_charge_e": {"intrinsic": 1.92, "Bader": 3.05}, "dipole_moment_D": 1.77, "highest_filled_level_eV": -8.03, "orbital_gap_eV": 7.51, "zero_point_energy_kJ_per_mol": 446.1, "entropy_at_298_K_J_per_mol_K": 541, "strongest_harmonic_infrared_bands_[cm⁻¹,km/mol]": [[565, 295], [1149, 863], [1185, 327], [1189, 168], [3025, 258]], "atoms_Å": "Ta 0.000 0.000 0.000; F -0.766 0.197 1.753; C 2.173 -0.354 2.144; O 1.662 -0.293 0.841; H 2.959 0.396 2.267; H 1.384 -0.172 2.879; H 2.605 -1.342 2.320; C -1.304 -2.423 -1.373; O -1.033 -1.536 -0.325; H -0.699 -2.183 -2.253; H -1.079 -3.444 -1.055; H -2.362 -2.366 -1.641; C 0.918 0.775 -2.919; O 0.728 0.064 -1.741; H 0.410 1.744 -2.857; H 1.984 0.943 -3.092; H 0.513 0.219 -3.770; C -1.448 2.688 0.381; O -0.749 1.714 -0.345; H -1.670 2.339 1.393; H -0.852 3.602 0.441; H -2.386 2.919 -0.130"}}, {"species": "MeOH", "name": "methanol", "formula": "CH4O", "smiles": "CO", "spin": "singlet"}], "run_times": ["search over shapes, conformers and spins, with the learned potential OrbMol-v2, 4 runs (2 to 26 atoms): 10 to 516 s each on 4 vCPUs (AMD EPYC).", "PBE0-D3(BJ) relaxations and vibrations, in the DFT code, 2 runs (22 to 26 atoms): 207 to 571 s each on 16 vCPUs (AMD EPYC, Intel Xeon).", "single points in four functionals, with PBE0's charges and bond orders, in the DFT code, 3 runs (22 to 28 atoms): 91 to 211 s each on 16 vCPUs (AMD EPYC, Intel Xeon).", "PBE0-D3(BJ) relaxations and vibrations, in the DFT code, 2 runs (2 to 6 atoms): 4 to 16 s each on 4 vCPUs (AMD EPYC).", "single points in four functionals, with PBE0's charges and bond orders, in the DFT code, 2 runs (2 to 6 atoms): 9 to 20 s each on 4 vCPUs (AMD EPYC).", "PBE0 single points without and with spin–orbit coupling, in the DFT code, 3 runs (22 to 28 atoms): 17 to 68 s each on 8 vCPUs (AMD EPYC, Intel Xeon).", "CCSD(T) in a triple-zeta basis, and MP2 in a quadruple-zeta one, in the DFT code, 2 runs (22 to 26 atoms): 32 to 47 s each on one H200.", "PBE0 single points without and with spin–orbit coupling, in the DFT code, 2 runs (2 to 6 atoms): 3 to 7 s each on 4 vCPUs (AMD EPYC).", "CCSD(T) in a triple-zeta basis, and MP2 in a quadruple-zeta one, in the DFT code, 2 runs (2 to 6 atoms): 3 to 5 s each on 4 vCPUs (AMD EPYC).", "search for the saddle point, with the learned potential OrbMol-v2, 2 runs (28 atoms): 1,114 to 2,309 s each on 4 vCPUs (AMD EPYC).", "PBE0-D3(BJ) saddle search and vibrations, in the DFT code (28 atoms): 686 s on 16 vCPUs (AMD EPYC).", "CCSD(T) in a triple-zeta basis, and MP2 in a quadruple-zeta one, in the DFT code (28 atoms): 55 s on one H100."]}